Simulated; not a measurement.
{"formula": "KTaWO6", "space_group": "Ima2", "property": "effective masses", "method": {"name": "r²SCAN without spin–orbit coupling or phonons, as the bare bands' conductivity masses, averaged over each edge's carriers at 300 K", "program": "The DFT code and BoltzTraP2 26.3.1", "known_error": "In our tests against HSE06 with spin–orbit coupling, r²SCAN's mean masses were 8% off for the electrons of 12 semiconductors and 13% off for the holes of nine, which were mostly too light."}, "notes": ["A carrier's mass is the harmonic mean over directions.", "The distance to the next band is the least at one k-point, among the states within 0.1 eV of the edge.", "A density-of-states mass gives the effective density of states at 300 K, and can lie under the conductivity mass where a band isn't parabolic.", "Spin–orbit coupling on its heavy atoms can change the masses markedly.", "Coordinates of k are in the reciprocal axes of the conventional cell.", "The remaining notes are on the crystal's structure and ground state.", "In a wide-gap oxide of Ti, V, Nb, Ta, Mo or W, the gap in r²SCAN is typically 0 to 15% below the measured edge of absorption, by our tests."], "values": {"electron_mass_mₑ": 1.7, "electron_masses_by_direction_mₑ": {"along a": 1.2, "along b": 2.0, "along c": 2.2}, "electron_density_of_states_mass_mₑ": 1.5, "effective_density_of_conduction_states_at_300_K_per_cm3": 4.5e+19, "conduction_bottom_at": "Γ", "distance_to_the_next_conduction_band_eV": 0.09, "hole_mass_mₑ": 2.7, "hole_masses_by_direction_mₑ": {"along a": 1.4, "along b": 3.9, "along c": 7.0}, "hole_density_of_states_mass_mₑ": 5.2, "effective_density_of_valence_states_at_300_K_per_cm3": 3e+20, "valence_top_at": "zone-boundary point k = (0, 1, 0)", "distance_to_the_next_valence_band_eV": 0.0}, "structure": {"cell": {"a": 7.33, "b": 10.117, "c": 7.619}, "sites": [["K", "4b", 0.25, 0.1652, 0], ["Ta", "4a", 0, 0, 0.3751], ["W", "4b", 0.25, 0.7413, 0.1554], ["O", "4b", 0.25, 0.0694, 0.3611], ["O", "4b", 0.25, 0.6774, 0.3699], ["O", "8c", 0.0691, 0.6293, 0.6852], ["O", "8c", 0.069, 0.6298, 0.051]], "relaxed_in": "r²SCAN", "starting_structure": "a calculated one from the Alexandria database"}, "ground_state": {"method": "r²SCAN", "program": "dft", "energy_above_hull_meV_per_atom": 0, "magnetic_order": "none"}, "run_times": {"this_property": ["r²SCAN single point with band energies, 6 runs (18 atoms, 45 k-points): from 8 s (bands at 38 k-points) to 48 s (bands at 320 k-points) on 16 vCPUs (AMD EPYC), summing to 2.7 min.", "BoltzTraP2, band interpolation and Boltzmann transport (18 atoms, 10 bands, 545 irreducible k-points): 20 s on 4 vCPUs (AMD EPYC).", "Together these used 45 vCPU-minutes."]}}